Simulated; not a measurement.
{"material": "amorphous SiO₂/largely crystalline HfO₂ with an oxide layer of 50% Ra and 50% Zr", "family": "dipole layers between amorphous silica and largely crystalline hafnia", "design": {"dopant": "Zr", "codopant": "Ra", "share": 50}, "added_cations_1e14_per_cm2": {"Ra": 3.63, "Zr": 3.63}, "method": "Learned potentials made this structure. NEP89 quenched the two films, and PET-MAD relaxed them, and then, with every mass set to 25 u, melted the middle of the stack at 5000 K, held it at 3200 K for 4.5 ps, cooled it to 1400 K in 9 ps and then to 100 K, and relaxed it. r²SCAN at 500 eV (PAW, Γ point, dipole correction) then relaxed it for up to 12 steps, towards 0.12 eV/Å. Atoms tagged 0 stayed where the potentials put them, and those tagged 2 moved as one body. The undoped stacks' and crystalline oxides' values were calculated beforehand in the DFT code, with the same PAW files. A threshold shift is the vacuum step of a blank, which is the same stack with a layer of HfO₂, less this stack's.", "check_against_measurements": "This method missed its check: for six elements, differences between mean shifts were 0.32 V off, where 0.25 was allowed and predicting no change gives 0.44. That supports a large change's direction, and not its size. The other quantities are unchecked. No measured shift was compared for Ra. No measured shift was compared for Zr.", "limits": "There is no silicon channel, gate metal or fixed charge, and the layer was put at the interface by hand. The potentials have no explicit long-range electrostatics. PET-MAD's energies favour large dipoles more than r²SCAN's do, so it probably exaggerates differences between layers. The slab's free faces can set its gap. The melt's height is fixed by an assumed volume for each oxide, which the added thickness mostly repeats.", "note": "This is one small glass. Its step scatters from glass to glass by 0.6 to 1.2 V, depending on the layer, so only the mean of many is a prediction. A state's shares are as the DFT code divides it among the atoms, and another division would give other shares.", "zero_of_the_shifts": "The blank only adds HfO₂ to HfO₂, which should shift nothing, yet its vacuum step lies 0.26 ± 0.05 V from that of the stack with no layer, for an unknown cause. So the zero of these shifts is unsure by about that much, and those from the blank were mostly more negative than the measured ones.", "threshold_shift_of_all_cells_V": {"mean": -0.737, "standard_error": 0.071, "cells": 128, "mean_from_the_stack_with_no_layer": -0.472}, "r2SCAN": {"vacuum_step_hafnia_less_silica_eV": -0.294, "slab_gap_eV": 3.804, "highest_filled_state_shares": {"O": 0.94, "Si": 0.0, "Hf": 0.05, "Zr": 0.0, "Ra": 0.01}, "lowest_empty_state_shares": {"O": 0.53, "Si": 0.05, "Hf": 0.03, "Zr": 0.31, "Ra": 0.08}, "threshold_shift_V": -0.733, "largest_force_left_eV_per_angstrom": 0.044, "dopants": {"Ra": {"effective_coordination_number": 5.71, "oxygen_bond_angstrom": 2.836, "share_of_its_oxygens_on_Si": 0.25, "share_of_its_oxygens_on_Hf": 0.5}, "Zr": {"effective_coordination_number": 4.02, "oxygen_bond_angstrom": 2.004, "share_of_its_oxygens_on_Si": 0.64, "share_of_its_oxygens_on_Hf": 0.0}}, "Si_O_Si_bridges": 43, "oxygens_on_one_Si": 10, "O_O_bonds": 0}, "structure_from_the_learned_potentials": {"cell_angstrom": [10.5, 10.5, 30.0], "elements": "O Si O Si O O O O O O Si O Si O O O O Si O Si O O O Si O O Si O O O O Si Si Si O O Si O Si O O O O O O O Si Si Si O Si O Si Si O Si O O O O Si O Si Si O O O O O O Si O O Hf O O O O O O O Hf O O Hf O O Hf Hf Hf Hf O O O O O Hf O O O O O Hf O Hf Hf Hf O Hf O Hf Hf O O O Hf O Hf Hf O O O O Hf O O O O O O Hf O O Hf O O Hf O O Hf Hf O O O Zr O Ra Zr Ra Ra Zr Zr O Ra O O O O O O O O O O", "tags": "10001100010110110101101110011001111100011100111000100111100001000000010011211212221112221112221121211221212112211211211221221222211222112112221111111111111111111111", "positions_angstrom": [[1.443, 3.188, 10.337], [8.499, 0.38, 6.639], [6.005, 5.307, 8.231], [9.253, 5.872, 7.174], [6.56, 2.086, 12.294], [6.776, 3.855, 10.353], [2.183, 1.842, 8.42], [8.112, 10.235, 8.082], [0.698, 2.908, 6.5], [6.356, 8.99, 9.575], [9.8, 2.844, 7.347], [10.387, 6.176, 10.801], [1.008, 1.859, 9.495], [5.594, 0.103, 7.613], [3.324, 2.884, 12.066], [8.918, 1.226, 11.375], [1.512, 9.627, 8.088], [6.843, 8.471, 11.018], [10.091, 1.973, 8.683], [9.511, 7.303, 9.964], [4.186, 3.986, 9.809], [7.318, 10.379, 5.627], [6.663, 0.998, 9.948], [2.913, 3.822, 10.795], [7.172, 9.841, 11.992], [7.854, 5.862, 6.342], [1.434, 7.113, 6.325], [10.204, 8.58, 14.351], [2.481, 8.625, 10.085], [1.994, 0.681, 6.059], [9.397, 4.352, 7.713], [1.069, 8.421, 13.504], [1.109, 9.433, 10.575], [2.773, 1.915, 13.264], [8.83, 0.982, 14.143], [3.967, 10.365, 15.873], [5.011, 2.874, 6.424], [5.503, 6.865, 6.124], [4.252, 7.87, 6.132], [8.207, 7.606, 10.869], [3.633, 0.538, 13.341], [1.079, 0.538, 10.396], [9.069, 6.907, 8.438], [4.816, 9.271, 5.416], [10.347, 8.678, 9.908], [5.732, 7.539, 11.658], [6.955, 3.709, 12.015], [2.5, 8.381, 8.48], [2.096, 2.129, 6.815], [8.59, 2.023, 6.617], [3.822, 9.772, 14.392], [5.71, 4.23, 5.843], [5.738, 3.947, 9.108], [0.92, 5.667, 11.93], [8.492, 3.758, 12.555], [7.325, 0.926, 11.426], [1.274, 6.83, 13.079], [1.685, 7.072, 7.944], [0.053, 6.23, 6.206], [9.991, 10.393, 6.333], [1.025, 9.971, 6.558], [6.115, 4.818, 12.809], [6.66, 10.376, 8.795], [6.28, 5.552, 6.63], [3.852, 8.416, 7.599], [5.303, 1.534, 5.542], [3.381, 3.003, 6.39], [5.571, 2.79, 7.969], [1.128, 8.597, 5.73], [2.96, 2.86, 14.606], [5.718, 0.02, 5.99], [2.946, 6.941, 5.639], [6.244, 2.83, 18.749], [8.116, 9.304, 19.253], [6.413, 9.198, 22.764], [2.863, 2.897, 18.803], [8.114, 7.884, 20.712], [6.411, 3.951, 22.765], [9.851, 0.081, 18.909], [8.164, 3.625, 24.576], [8.163, 8.876, 24.577], [4.661, 5.065, 23.059], [1.106, 7.77, 20.555], [1.162, 0.091, 20.838], [9.937, 1.461, 20.399], [9.912, 9.199, 22.761], [1.17, 1.183, 24.524], [8.162, 10.314, 23.051], [1.17, 4.058, 19.328], [2.879, 1.455, 20.438], [8.144, 4.043, 18.976], [9.915, 1.224, 22.57], [4.664, 1.183, 24.523], [2.909, 3.952, 22.766], [2.342, 8.942, 14.352], [9.959, 5.353, 18.861], [4.663, 10.313, 23.052], [4.688, 0.102, 20.93], [1.16, 3.623, 24.584], [8.15, 3.961, 17.017], [6.398, 0.147, 18.884], [6.412, 6.475, 22.574], [2.912, 7.729, 24.156], [8.16, 5.335, 20.814], [2.911, 2.476, 24.151], [4.638, 4.072, 19.324], [9.912, 2.478, 24.152], [1.184, 2.622, 20.743], [1.041, 9.231, 19.093], [1.158, 8.876, 24.578], [1.162, 5.063, 23.058], [9.833, 6.696, 20.418], [4.636, 2.61, 20.702], [2.914, 1.229, 22.564], [8.131, 0.066, 20.877], [2.915, 6.744, 20.488], [4.658, 3.623, 24.58], [6.42, 6.7, 20.43], [4.698, 9.337, 19.389], [9.915, 3.948, 22.765], [8.155, 1.186, 24.521], [1.165, 5.305, 20.912], [1.168, 6.435, 24.528], [1.161, 10.315, 23.051], [2.945, 5.409, 18.918], [2.917, 6.479, 22.571], [2.91, 9.203, 22.769], [9.912, 6.475, 22.574], [8.164, 6.435, 24.529], [10.088, 2.838, 18.81], [6.415, 1.502, 20.414], [6.41, 1.225, 22.565], [4.663, 8.872, 24.577], [6.413, 7.727, 24.156], [6.312, 5.334, 18.916], [6.36, 8.143, 18.855], [9.912, 7.731, 24.153], [4.643, 5.319, 20.918], [4.707, 7.855, 20.793], [6.41, 2.478, 24.149], [8.164, 5.065, 23.056], [4.662, 6.432, 24.533], [1.285, 9.099, 17.173], [1.497, 5.359, 15.833], [2.372, 4.794, 14.262], [0.627, 4.427, 12.954], [1.7, 1.035, 16.554], [8.32, 9.342, 14.375], [3.184, 7.345, 16.599], [6.832, 1.718, 16.249], [9.74, 2.198, 12.885], [5.703, 6.756, 13.459], [2.998, 0.145, 18.915], [9.357, 6.118, 16.194], [1.177, 1.623, 13.225], [3.985, 5.924, 14.325], [7.446, 7.45, 14.212], [2.42, 5.301, 11.338], [8.157, 2.57, 20.464], [9.723, 8.05, 18.806], [4.907, 8.636, 14.08], [3.047, 8.163, 19.004], [7.929, 9.706, 16.139], [0.975, 9.27, 12.163]]}, "structure_after_r2SCAN": {"cell_angstrom": [10.5, 10.5, 30.0], "elements": "O Si O Si O O O O O O Si O Si O O O O Si O Si O O O Si O O Si O O O O Si Si Si O O Si O Si O O O O O O O Si Si Si O Si O Si Si O Si O O O O Si O Si Si O O O O O O Si O O Hf O O O O O O O Hf O O Hf O O Hf Hf Hf Hf O O O O O Hf O O O O O Hf O Hf Hf Hf O Hf O Hf Hf O O O Hf O Hf Hf O O O O Hf O O O O O O Hf O O Hf O O Hf O O Hf Hf O O O Zr O Ra Zr Ra Ra Zr Zr O Ra O O O O O O O O O O", "tags": "10001100010110110101101110011001111100011100111000100111100001000000010011211212221112221112221121211221212112211211211221221222211222112112221111111111111111111111", "positions_angstrom": [[1.435, 3.221, 10.294], [8.499, 0.38, 6.639], [6.005, 5.307, 8.231], [9.253, 5.872, 7.174], [6.524, 2.074, 12.27], [6.791, 3.834, 10.322], [2.183, 1.842, 8.42], [8.112, 10.235, 8.082], [0.698, 2.908, 6.5], [6.352, 8.976, 9.539], [9.8, 2.844, 7.347], [10.401, 6.223, 10.777], [1.008, 1.873, 9.496], [5.594, 0.103, 7.613], [3.268, 2.898, 12.047], [8.869, 1.132, 11.378], [1.512, 9.627, 8.088], [6.797, 8.447, 10.997], [10.091, 1.973, 8.683], [9.497, 7.331, 9.962], [4.193, 3.986, 9.802], [7.318, 10.379, 5.627], [6.632, 1.0, 9.934], [2.9, 3.843, 10.772], [7.065, 9.816, 11.97], [7.854, 5.862, 6.342], [1.434, 7.113, 6.325], [10.097, 8.463, 14.288], [2.455, 8.633, 10.084], [1.994, 0.681, 6.059], [9.397, 4.352, 7.713], [0.996, 8.424, 13.487], [1.078, 9.446, 10.567], [2.686, 1.922, 13.231], [8.691, 0.884, 14.149], [3.982, 10.39, 15.78], [5.011, 2.874, 6.424], [5.503, 6.865, 6.124], [4.252, 7.87, 6.132], [8.194, 7.626, 10.864], [3.532, 0.534, 13.247], [1.085, 0.55, 10.389], [9.069, 6.907, 8.438], [4.816, 9.271, 5.416], [10.318, 8.714, 9.865], [5.688, 7.484, 11.585], [6.943, 3.689, 11.984], [2.5, 8.381, 8.48], [2.096, 2.129, 6.815], [8.59, 2.023, 6.617], [3.718, 9.787, 14.32], [5.71, 4.23, 5.843], [5.738, 3.947, 9.108], [0.952, 5.711, 11.894], [8.492, 3.703, 12.478], [7.266, 0.889, 11.424], [1.335, 6.872, 13.031], [1.685, 7.072, 7.944], [0.053, 6.23, 6.206], [9.991, 10.393, 6.333], [1.025, 9.971, 6.558], [6.1, 4.806, 12.753], [6.66, 10.376, 8.795], [6.28, 5.552, 6.63], [3.852, 8.416, 7.599], [5.303, 1.534, 5.542], [3.381, 3.003, 6.39], [5.571, 2.79, 7.969], [1.128, 8.597, 5.73], [2.863, 2.823, 14.593], [5.718, 0.02, 5.99], [2.946, 6.941, 5.639], [6.042, 2.788, 18.706], [7.939, 9.258, 19.161], [6.225, 9.16, 22.703], [2.69, 2.845, 18.748], [7.935, 7.851, 20.634], [6.222, 3.913, 22.704], [9.682, 0.015, 18.855], [7.975, 3.587, 24.515], [7.975, 8.839, 24.516], [4.473, 5.028, 22.998], [0.907, 7.72, 20.495], [0.995, 0.047, 20.771], [9.765, 1.41, 20.324], [9.724, 9.162, 22.7], [0.981, 1.145, 24.463], [7.973, 10.276, 22.99], [0.994, 4.004, 19.281], [2.702, 1.413, 20.38], [7.953, 4.009, 18.886], [9.727, 1.187, 22.509], [4.475, 1.145, 24.462], [2.721, 3.914, 22.705], [2.202, 9.032, 14.373], [9.785, 5.289, 18.83], [4.475, 10.275, 22.991], [4.506, 0.068, 20.874], [0.972, 3.585, 24.523], [7.984, 3.942, 16.968], [6.22, 0.11, 18.812], [6.224, 6.438, 22.513], [2.723, 7.691, 24.094], [7.969, 5.304, 20.772], [2.723, 2.438, 24.09], [4.449, 4.028, 19.286], [9.724, 2.441, 24.091], [1.012, 2.583, 20.706], [0.865, 9.162, 19.023], [0.97, 8.838, 24.517], [0.974, 5.026, 22.997], [9.644, 6.643, 20.365], [4.45, 2.576, 20.665], [2.726, 1.191, 22.503], [7.941, 0.023, 20.803], [2.727, 6.695, 20.424], [4.47, 3.585, 24.518], [6.239, 6.665, 20.379], [4.511, 9.286, 19.361], [9.727, 3.91, 22.704], [7.967, 1.148, 24.46], [0.986, 5.264, 20.858], [0.98, 6.398, 24.467], [0.973, 10.278, 22.99], [2.769, 5.366, 18.86], [2.728, 6.441, 22.51], [2.722, 9.166, 22.708], [9.724, 6.437, 22.513], [7.976, 6.397, 24.468], [9.962, 2.757, 18.741], [6.238, 1.462, 20.35], [6.222, 1.188, 22.504], [4.475, 8.835, 24.516], [6.225, 7.689, 24.095], [6.131, 5.292, 18.883], [6.162, 8.098, 18.805], [9.724, 7.693, 24.092], [4.454, 5.286, 20.866], [4.524, 7.82, 20.761], [6.222, 2.44, 24.088], [7.976, 5.027, 22.995], [4.474, 6.395, 24.472], [1.119, 9.003, 17.118], [1.419, 5.335, 15.825], [2.298, 4.776, 14.272], [0.653, 4.476, 12.901], [1.625, 1.017, 16.562], [8.244, 9.288, 14.44], [3.143, 7.383, 16.537], [6.56, 1.566, 16.356], [9.632, 2.102, 12.914], [5.6, 6.742, 13.418], [2.834, 0.11, 18.849], [9.332, 6.307, 16.327], [1.087, 1.63, 13.174], [3.952, 5.859, 14.338], [7.286, 7.463, 14.206], [2.428, 5.343, 11.246], [7.987, 2.517, 20.361], [9.534, 7.971, 18.725], [4.73, 8.608, 13.94], [2.858, 8.126, 18.977], [7.906, 9.506, 16.249], [0.889, 9.28, 12.144]]}, "run_times": ["melt and quench of 2 cells with the learned potential PET-MAD, 64 runs (164 atoms): 1,951 to 5,797 s each on 4 vCPUs (AMD EPYC, Intel Xeon).", "r²SCAN relaxation, 128 runs (164 atoms): 260 to 1,866 s each on 16 vCPUs (AMD EPYC, Intel Xeon).", "HSE06 single point, 4 runs (164 atoms): 632 to 1,075 s each on 16 vCPUs (AMD EPYC, Intel Xeon)."]}